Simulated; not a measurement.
{"formula": "C28H34CoN4O12", "space_group": "P-1", "property": "magnetic ground state among collinear orders", "method": {"name": "r²SCAN+rVV10", "program": "dft", "known_error": "On insulators without a U in our tests, it told rightly whether a magnet has a net moment or is an antiferromagnet in 124 of 135, missed measured ordered moments by 0.4 μB on average, and gave an order to 9 of 22 that really have none. Its competing phases and elements may have used any of our builds. Put on one zero, their energies agreed within 0.13 meV per atom in nine of ten, but about one magnetic run in fifty ended in another state."}, "notes": ["The moments are spins alone, and a site's is that within a sphere whose radius is about 0.4 of its atom's shortest bond.", "Without a U, the gap in r²SCAN+rVV10 of a compound with moments on an open d shell can be several times too narrow."], "caution": "Some of these results are doubtful; see the notes after them.", "values": {"magnetic_order": "ferromagnetic", "kind_of_order_is_decided_in_this_method": false, "net_moment_μB_per_formula_unit": 3.0, "magnetisation_T": 0.049, "site_moments_μB": {"Co": 2.59}, "list_of_orders": [{"order": "spins opposed in all of the Co–Co pairs at 8.02 Å, all at 9.62 Å and none at 9.84 Å", "energy_meV_per_magnetic_atom": -0.1}, {"order": "spins opposed in all of the Co–Co pairs at 8.02 Å, all at 9.62 Å and all at 9.84 Å", "energy_meV_per_magnetic_atom": -0.1}, {"order": "spins opposed in all of the Co–Co pairs at 8.02 Å, none at 9.62 Å and none at 9.84 Å", "energy_meV_per_magnetic_atom": -0.1}, {"order": "spins opposed in all of the Co–Co pairs at 8.02 Å, none at 9.62 Å and all at 9.84 Å", "energy_meV_per_magnetic_atom": -0.1}, {"order": "parallel spins", "energy_meV_per_magnetic_atom": 0}]}, "structure": {"cell": {"a": 8.022, "b": 9.618, "c": 9.839, "alpha": 99.92, "beta": 92.05, "gamma": 106.54}, "sites": [["N", "2i", -0.0018, 0.4072, 0.7742], ["N", "2i", 0.1473, 0.8468, -0.0002], ["H", "2i", 0.0383, 0.3341, 0.1102], ["H", "2i", 0.0418, 0.7004, 0.2792], ["H", "2i", 0.0708, 0.5248, 0.2462], ["H", "2i", 0.0584, 0.864, 0.4855], ["H", "2i", 0.0944, 0.9628, 0.3761], ["H", "2i", 0.0852, 0.3674, 0.5219], ["H", "2i", 0.1063, 0.0214, 0.7672], ["H", "2i", 0.1758, 0.1902, 0.8511], ["H", "2i", 0.2337, 0.6282, 0.6184], ["H", "2i", 0.3245, 0.8811, 0.6178], ["H", "2i", 0.3449, 0.0167, 0.113], ["H", "2i", 0.3886, 0.3895, 0.1736], ["H", "2i", 0.4527, 0.6012, 0.003], ["H", "2i", 0.4476, 0.134, 0.8786], ["H", "2i", 0.45, 0.0151, 0.3592], ["H", "2i", 0.4511, 0.3484, 0.7259], ["H", "2i", 0.4785, 0.8186, 0.709], ["Co", "1a", 0, 0, 0], ["C", "2i", 0.0956, 0.7056, 0.935], ["C", "2i", 0.1337, 0.2032, 0.2804], ["C", "2i", 0.1451, 0.456, 0.8585], ["C", "2i", 0.186, 0.4293, 0.4669], ["C", "2i", 0.2025, 0.6138, 0.9304], ["C", "2i", 0.2274, 0.3598, 0.3417], ["C", "2i", 0.2701, 0.5769, 0.5218], ["C", "2i", 0.3091, 0.9014, 0.0638], ["C", "2i", 0.3578, 0.4427, 0.2716], ["C", "2i", 0.3686, 0.6711, 1.0008], ["C", "2i", 0.4021, 0.6571, 0.4519], ["C", "2i", 0.4228, 0.8172, 0.0682], ["C", "2i", 0.4449, 0.5886, 0.326], ["C", "2i", 0.4582, 0.8745, 0.6244], ["O", "2i", 0.0233, 0.1268, 0.3487], ["O", "2i", 0.1103, 0.8722, 0.3976], ["O", "2i", 0.1619, 0.0858, 0.856], ["O", "2i", 0.166, 0.1536, 0.1596], ["O", "2i", 0.2351, 0.3749, 0.8808], ["O", "2i", 0.4956, 0.7991, 0.4966]], "relaxed_in": "r²SCAN+rVV10", "starting_structure": "a measured one from the Crystallography Open Database"}, "ground_state": {"method": "r²SCAN+rVV10", "program": "dft", "energy_above_hull_meV_per_atom": 162}, "notes_on_the_results": {"notes": ["By their coarse meshes of k-points, the list's energies can be several meV off.", "Its volume ends 5% smaller than in the measured structure from which it began. The calculation leaves out thermal and zero-point expansion.", "The magnetic order is undecided, since the lowest states are too close to rank with confidence. One of them has opposed spins and no net moment, and the values are for another. The spins lie 8.0 Å or more apart and hardly couple, so they would be paramagnetic at all but the lowest temperatures.", "No state is clearly lower than this one, of those found from nine collinear starts. The list's distances and energies, per Co, are from rougher runs with fewer k-points, on the structure relaxed from parallel spins. With the full k-points, and relaxed only where that promised a gain, the best other state lies 0.1 meV per Co lower. That is so slight that parallel spins are shown by convention. The list leaves out further states, from 0.0 up.", "Other spin states of Co were relaxed from the one that is given, of a net 3 μB per Co, with any net moment held. They kept its symmetry, so another distortion could lower them. The state of 1 μB lies 290 meV per Co higher."]}}